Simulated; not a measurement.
{"material": "Fm-3m YSb(100) on P4₂/mnm MoO₂(001)", "family": "joints between two conductors", "design": {"substrate": "MoO2 P4_2/mnm", "film": "YSb", "fit": 1}, "method": "One abrupt interface between two stoichiometric slabs in vacuum, at 0 K, with the film strained to the substrate. Indices are on the axes of each space group's standard setting. Each crystal was relaxed beforehand in r²SCAN+rVV10 in VASP. The learned potential PET-MAD ranked its faces and endings, and with D3 chose the arrangement, and but for magnetic metals and some other magnets set the film's thinning and inner displacements and each slab's far face, which DFT holds as they are. r²SCAN+rVV10 in our DFT code (PAW, 480 eV, dipole correction) relaxed up to 6 Å on each side of the interface, and the same atoms of each slab alone, for up to three pairs of endings. The values are those of the pair with the highest work of separation less the cost of its two cuts, which is the potential's less what the bare slabs gain in DFT.", "check_against_measurements": {"summary": "The works were compared with published values for 30 pairs. The 6 pairs of solid elements, whose values rest on estimated surface energies, were 0.27 J/m² off (root mean square), but the 24 of a metal on a carbide, nitride or boride, mostly measured as liquid drops and then raised by 28% (the median by which the solid metals' calculated surface energies exceed their liquids' measured surface tensions), were 1.3 J/m² too high on average, and their differences hardly beat predicting none (1.15 against 1.26 J/m²). The work functions of 41 faces, nearly all of elements, were 0.31 eV off, and 0.11 eV too low on average. Works between other compounds, and the distance, are unchecked. About a fifth of the library was added after this comparison: most of its magnets, ordered alloys and semimetals, every crystal of over 24 atoms, and those with Pr, Nd or a noble gas.", "properties": {"work of separation": {"bar": "missed, with an error in a change of 1.18 J/m², against a bar of 0.45 and 1.44 for predicting no change", "least_change_taken_as_resolved": "1.45 J/m²"}, "contact potential": {"bar": "missed, with an error in a change of 0.41 eV, against a bar of 0.30 and 0.82 for predicting no change", "least_change_taken_as_resolved": "0.45 eV"}}}, "warnings": ["MoO₂ is taken to have no magnetic order, and so has no spin here, whether or not r²SCAN would give it a moment.", "Nothing tests how far the two crystals would react in time, or whether this interface could be grown. Other faces, endings or oxygen contents can give very different values."], "caution": "Some of these results are doubtful; see the notes after them.", "substrate": {"formula": "MoO2", "space_group": "P4_2/mnm", "lattice_lengths_A": [4.912, 4.912, 2.706], "face": "(001)", "cells_in_the_ending": 1, "outer_planes_before_relaxing": "MoO₂, MoO₂ at 1.4 Å, MoO₂ at 2.7 Å", "on_the_relaxed_bare_face": "each element's outermost atom lies at a depth of 0.0 Å for O and 1.4 Å for Mo", "bare_work_function_eV": 4.52}, "film": {"formula": "YSb", "space_group": "Fm-3m", "lattice_lengths_A": [6.192, 6.192, 6.192], "face": "(100)", "cells_in_the_ending": 1, "outer_planes_before_relaxing": "YSb, YSb at 3.1 Å", "on_the_relaxed_bare_face": "each element's outermost atom lies at a depth of 0.0 Å for Sb and 0.2 Å for Y", "note": "The lattice lengths are the unstrained crystal's, and the bare levels the strained film's.", "bare_work_function_eV": 4.08}, "fit": "5 cells of YSb(100) on 4 of MoO₂(001), with [031] along [100], in 96.5 Å² and 148 atoms; the film is strained by +0.3% and +0.3% in the plane and +0.2% along its normal", "values": {"work_of_separation_J_per_m2": 1.21, "shortest_distance_across_A": 2.2, "contact_potential_eV": -0.44}, "standard_errors": {}, "definitions": {"work_of_separation_J_per_m2": "The energy to part the interface into two relaxed slabs, with the film still strained.", "shortest_distance_across_A": "The shortest distance between an atom of the substrate and one of the film.", "contact_potential_eV": "The film's work function less the substrate's, on the bare faces that join."}, "search": ["the learned potential PET-MAD, with D3's dispersion, relaxed 32 placings, and has a work of separation of 1.27 J/m² for this one", "MoO₂ ends, before relaxing and in one cell of its face, in MoO₂, MoO₂ at 1.4 Å, MoO₂ at 2.7 Å", "YSb ends, before relaxing and in one cell of its face, in YSb, YSb at 3.1 Å"], "other_endings": [], "bonding": "shortest distance across 2.20 Å (Y–O, the film's atom first); contacts within 1.17 times their covalent radii and 0.7 Å of both atoms' shortest: Y–O 8.3 per nm² at 2.20–2.36 Å, Sb–Mo 6.2 per nm² at 2.63–3.42 Å", "structure": {"cell_A": [[9.824, 0.0, 0.0], [0.0, 9.824, 0.0], [0.0, 0.0, 36.0]], "symbols": "Mo O O Mo O O Mo O O Mo O O Mo O O Mo O O Mo O O Mo O O Mo O O Mo O O Mo O O Mo O O Mo O O Mo O O Mo O O Mo O O Mo O O Mo O O Mo O O Mo O O Mo O O Mo O O Mo O O Mo O O Mo O O Mo O O Mo O O Mo O O Mo O O Mo O O Mo O O Mo O O Mo O O Mo O O Mo O O Mo O O Y Sb Y Sb Y Sb Y Sb Y Sb Y Sb Y Sb Y Sb Y Sb Y Sb Y Sb Y Sb Y Sb Y Sb Y Sb Y Sb Y Sb Y Sb Y Sb Y Sb", "substrate_atoms": 108, "positions_from_the_learned_potential_A": [[9.82, 9.82, 6.83], [3.61, 3.61, 6.58], [1.31, 1.31, 6.59], [2.45, 2.45, 7.94], [3.82, 1.09, 7.99], [1.09, 3.82, 7.98], [0.0, 9.82, 9.27], [3.54, 3.53, 9.27], [1.38, 1.38, 9.27], [2.46, 2.45, 10.5], [3.85, 1.06, 10.68], [1.06, 3.85, 10.68], [0.0, 0.0, 12.09], [3.53, 3.53, 12.09], [1.38, 1.38, 12.09], [2.41, 2.45, 13.51], [3.82, 1.08, 13.41], [1.05, 3.88, 13.49], [9.78, 9.77, 14.88], [3.53, 3.51, 14.79], [1.39, 1.29, 14.78], [2.48, 2.36, 16.01], [3.94, 1.0, 16.14], [1.01, 3.69, 16.21], [0.14, 0.13, 17.33], [3.48, 3.14, 17.58], [1.66, 1.3, 17.55], [9.82, 4.91, 6.83], [3.61, 8.52, 6.58], [1.31, 6.22, 6.59], [2.45, 7.36, 7.94], [3.82, 6.0, 7.99], [1.09, 8.73, 7.98], [0.0, 4.91, 9.27], [3.54, 8.45, 9.27], [1.38, 6.29, 9.27], [2.46, 7.37, 10.5], [3.85, 5.97, 10.68], [1.06, 8.76, 10.68], [0.0, 4.91, 12.09], [3.53, 8.44, 12.09], [1.38, 6.29, 12.09], [2.44, 7.39, 13.55], [3.79, 6.0, 13.39], [1.03, 8.75, 13.47], [0.05, 4.96, 14.88], [3.62, 8.45, 14.8], [1.41, 6.33, 14.9], [2.63, 7.45, 16.08], [3.69, 5.81, 16.21], [1.11, 8.68, 16.27], [9.69, 4.79, 17.33], [3.87, 8.39, 17.45], [1.25, 5.82, 17.96], [4.91, 9.82, 6.83], [8.52, 3.61, 6.58], [6.22, 1.31, 6.59], [7.37, 2.45, 7.94], [8.74, 1.09, 7.99], [6.0, 3.82, 7.98], [4.91, 9.82, 9.27], [8.45, 3.53, 9.27], [6.29, 1.38, 9.27], [7.37, 2.45, 10.5], [8.76, 1.06, 10.68], [5.97, 3.85, 10.68], [4.91, 0.0, 12.09], [8.44, 3.53, 12.09], [6.29, 1.38, 12.09], [7.41, 2.46, 13.51], [8.77, 1.03, 13.49], [6.0, 3.83, 13.41], [4.96, 0.04, 14.61], [8.44, 3.62, 14.78], [6.3, 1.41, 14.79], [7.34, 2.55, 16.01], [8.81, 1.22, 16.2], [5.88, 3.91, 16.15], [5.2, 0.21, 17.39], [8.16, 3.62, 17.55], [6.35, 1.77, 17.58], [4.91, 4.91, 6.83], [8.52, 8.52, 6.58], [6.22, 6.22, 6.59], [7.37, 7.36, 7.94], [8.74, 6.0, 7.99], [6.0, 8.73, 7.98], [4.91, 4.91, 9.27], [8.45, 8.45, 9.27], [6.29, 6.29, 9.27], [7.37, 7.37, 10.5], [8.76, 5.97, 10.68], [5.97, 8.76, 10.68], [4.91, 4.91, 12.09], [8.44, 8.44, 12.09], [6.29, 6.29, 12.09], [7.38, 7.35, 13.55], [8.8, 5.99, 13.47], [6.03, 8.73, 13.39], [4.87, 4.87, 14.61], [8.42, 8.4, 14.91], [6.2, 6.29, 14.79], [7.19, 7.28, 16.08], [8.71, 6.05, 16.27], [6.14, 8.92, 16.21], [4.62, 4.69, 17.4], [8.56, 8.96, 17.98], [5.96, 6.35, 17.44], [7.85, 6.41, 29.17], [8.83, 9.36, 29.42], [8.83, 9.36, 26.27], [7.85, 6.41, 26.19], [7.83, 6.35, 23.1], [8.78, 9.35, 23.23], [8.7, 9.11, 20.15], [7.93, 6.18, 20.06], [9.81, 2.48, 29.17], [0.97, 5.43, 29.42], [0.97, 5.43, 26.27], [9.81, 2.48, 26.19], [9.82, 2.49, 23.15], [1.03, 5.44, 23.23], [1.11, 5.66, 20.14], [0.01, 2.5, 20.12], [3.92, 4.44, 29.17], [4.9, 7.39, 29.42], [4.9, 7.39, 26.27], [3.92, 4.44, 26.19], [4.0, 4.46, 23.14], [4.9, 7.39, 23.13], [4.92, 7.37, 19.11], [4.16, 4.55, 20.1], [5.88, 0.51, 29.17], [6.87, 3.46, 29.42], [6.87, 3.46, 26.27], [5.89, 0.51, 26.19], [5.81, 0.5, 23.14], [6.87, 3.4, 23.11], [7.04, 3.18, 19.4], [5.64, 0.38, 20.1], [1.95, 8.37, 29.17], [2.94, 1.5, 29.42], [2.94, 1.5, 26.27], [1.96, 8.37, 26.19], [1.97, 8.44, 23.1], [2.94, 1.56, 23.11], [2.78, 1.75, 19.4], [1.88, 8.59, 20.05]], "relaxed_positions_A": [[9.82, 9.82, 6.83], [3.61, 3.61, 6.58], [1.31, 1.31, 6.59], [2.45, 2.45, 7.94], [3.82, 1.09, 7.99], [1.09, 3.82, 7.98], [0.0, 9.82, 9.27], [3.54, 3.53, 9.27], [1.38, 1.38, 9.27], [2.46, 2.45, 10.5], [3.85, 1.06, 10.68], [1.06, 3.85, 10.68], [0.0, 0.0, 12.09], [3.53, 3.53, 12.09], [1.38, 1.38, 12.09], [2.42, 2.47, 13.49], [3.79, 1.09, 13.38], [1.01, 3.89, 13.49], [9.85, 9.81, 14.96], [3.56, 3.54, 14.71], [1.4, 1.32, 14.76], [2.52, 2.41, 15.97], [3.95, 1.02, 16.05], [1.01, 3.71, 16.2], [0.14, 0.09, 17.39], [3.49, 3.32, 17.43], [1.67, 1.33, 17.4], [9.82, 4.91, 6.83], [3.61, 8.52, 6.58], [1.31, 6.22, 6.59], [2.45, 7.36, 7.94], [3.82, 6.0, 7.99], [1.09, 8.73, 7.98], [0.0, 4.91, 9.27], [3.54, 8.45, 9.27], [1.38, 6.29, 9.27], [2.46, 7.37, 10.5], [3.85, 5.97, 10.68], [1.06, 8.76, 10.68], [0.0, 4.91, 12.09], [3.53, 8.44, 12.09], [1.38, 6.29, 12.09], [2.43, 7.37, 13.6], [3.79, 6.01, 13.38], [1.03, 8.76, 13.49], [-0.02, 4.92, 14.95], [3.57, 8.41, 14.84], [1.37, 6.29, 14.91], [2.56, 7.29, 16.14], [3.82, 5.82, 16.03], [1.16, 8.68, 16.25], [9.68, 4.82, 17.38], [3.94, 8.42, 17.59], [1.38, 6.04, 17.65], [4.91, 9.82, 6.83], [8.52, 3.61, 6.58], [6.22, 1.31, 6.59], [7.37, 2.45, 7.94], [8.74, 1.09, 7.99], [6.0, 3.82, 7.98], [4.91, 9.82, 9.27], [8.45, 3.53, 9.27], [6.29, 1.38, 9.27], [7.37, 2.45, 10.5], [8.76, 1.06, 10.68], [5.97, 3.85, 10.68], [4.91, 0.0, 12.09], [8.44, 3.53, 12.09], [6.29, 1.38, 12.09], [7.4, 2.44, 13.49], [8.81, 1.02, 13.5], [6.03, 3.82, 13.38], [4.91, 0.01, 14.61], [8.43, 3.59, 14.76], [6.27, 1.37, 14.71], [7.3, 2.5, 15.97], [8.81, 1.2, 16.2], [5.88, 3.89, 16.05], [5.09, 0.12, 17.6], [8.15, 3.58, 17.4], [6.33, 1.59, 17.43], [4.91, 4.91, 6.83], [8.52, 8.52, 6.58], [6.22, 6.22, 6.59], [7.37, 7.36, 7.94], [8.74, 6.0, 7.99], [6.0, 8.73, 7.98], [4.91, 4.91, 9.27], [8.45, 8.45, 9.27], [6.29, 6.29, 9.27], [7.37, 7.37, 10.5], [8.76, 5.97, 10.68], [5.97, 8.76, 10.68], [4.91, 4.91, 12.09], [8.44, 8.44, 12.09], [6.29, 6.29, 12.09], [7.39, 7.37, 13.6], [8.79, 5.98, 13.49], [6.03, 8.72, 13.38], [4.91, 4.9, 14.61], [8.45, 8.45, 14.91], [6.25, 6.33, 14.84], [7.26, 7.45, 16.14], [8.66, 6.05, 16.25], [6.0, 8.91, 16.03], [4.74, 4.79, 17.59], [8.45, 8.7, 17.65], [5.89, 6.31, 17.58], [7.86, 6.38, 29.05], [8.84, 9.33, 29.3], [8.84, 9.32, 26.14], [7.86, 6.38, 26.07], [7.87, 6.31, 22.94], [8.79, 9.31, 23.01], [8.49, 8.97, 19.87], [8.07, 5.99, 19.84], [9.82, 2.45, 29.05], [0.98, 5.4, 29.3], [0.98, 5.4, 26.14], [9.82, 2.45, 26.07], [9.82, 2.45, 22.95], [1.03, 5.4, 23.0], [1.33, 5.78, 19.86], [-0.01, 2.42, 19.82], [3.93, 4.41, 29.05], [4.91, 7.36, 29.3], [4.91, 7.36, 26.14], [3.93, 4.41, 26.07], [3.96, 4.42, 23.12], [4.91, 7.36, 22.93], [4.92, 7.37, 19.38], [4.26, 4.52, 20.17], [5.89, 0.48, 29.05], [6.88, 3.43, 29.3], [6.88, 3.43, 26.14], [5.89, 0.48, 26.07], [5.86, 0.48, 23.12], [6.88, 3.39, 22.96], [6.99, 3.03, 19.18], [5.57, 0.4, 20.17], [1.96, 8.34, 29.05], [2.95, 1.47, 29.3], [2.95, 1.47, 26.14], [1.96, 8.34, 26.07], [1.95, 8.41, 22.94], [2.95, 1.51, 22.96], [2.84, 1.88, 19.18], [1.76, 8.75, 19.84]], "largest_force_eV_per_A": 0.083}, "notes_on_the_results": {"warnings": ["YSb has few states at its Fermi level, which its faces, strain or doping can therefore move, and it's calculated without spin–orbit coupling.", "Alone, the slab of MoO₂ has rearranged, moving an atom of O by 2.0 Å. Its bare levels are that slab's, and the work is measured against it."]}, "run_times": ["structure search with the learned potential PET-MAD and D3 (148 atoms): 441 s on 16 vCPUs (AMD EPYC).", "r²SCAN+rVV10 relaxation of a slab in our DFT code, 4 runs (40 to 148 atoms): 31 to 962 s each on 16 vCPUs (AMD EPYC).", "r²SCAN+rVV10 single point of a slab in our DFT code (148 atoms): 469 s on 60 vCPUs (Intel Xeon).", "r²SCAN+rVV10 single point of a slab in our DFT code, 2 runs (40 to 108 atoms): 81 to 262 s each on 16 vCPUs (AMD EPYC)."]}